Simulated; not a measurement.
{"formula": "SrWO4", "space_group": "I4_1/a", "property": "point defect", "of": {"defect": "Nd on Sr's site"}, "method": {"name": "r²SCAN supercell at one k-point, searched from several starting structures in PBEsol, corrected for its size, and set against HSE06's band edges, with the 4f electrons of Nd held in the core, as many as Nd³⁺ has", "program": "VASP 6.6.1, with our DFT code for the band edges and the permittivity, and pydefect 0.10.1 for the correction", "known_error": "This sort of defect wasn't checked systematically, but donors' levels deeper than 0.1 eV were 0.4 eV from measured ones on average, and anion vacancies' 0.6 eV; any level at which the 4f shell of Nd gains or loses an electron is missing, and so is any charge that needs one; formation energies were 0.5 eV off for Schottky and Frenkel pairs, nearly all in halides, and a like calculation of neutral oxygen vacancies was 0.8 eV off."}, "notes": ["Charges from +1 to −1 were calculated, in a supercell of 60 atoms whose images lie 10.5 Å apart. There, at one k-point, VASP relaxed nine defect structures with PBEsol, and then, with r²SCAN, the best at each charge that the defect held. A relaxation stops, often at its first step in the second functional, once it is predicted to gain under 4 meV more in the first or 8 meV in the second, and that gain is counted. One that runs out of steps may have up to 50 meV left. The size correction (after Kumagai and Oba) uses a static permittivity of 7.6 to 9.2 by axis.", "The 4f electrons of Nd are held in the core, so any band edge, level or trapping that they would bring is left out.", "Only the nearest neighbours are listed, so longer bonds may be left out. In such a compound of W, HSE06's gap may be too wide as well as too narrow, and the levels' depths err with it. The edges' error also passes into the formation energies of charged states, and of those with a shallow or localised carrier.", "The remaining notes are on the crystal's structure and ground state.", "In a wide-gap oxide of Ti, V, Nb, Ta, Mo or W, the gap in r²SCAN is typically 0 to 15% below the measured edge of absorption, by our tests."], "structure": {"origin_choice": 2, "cell": {"a": 5.431, "c": 11.936}, "sites": [["Sr", "4a", 0, 0.25, 0.125], ["W", "4b", 0, 0.25, 0.625], ["O", "16f", 0.1411, 0.015, 0.7076]], "relaxed_in": "r²SCAN", "starting_structure": "a calculated one from the Materials Project"}, "values": {"host_band_gap_eV": 6.05, "stable_charges": [1, 0], "further_charges_may_be_stable": true, "transition_levels": [{"charges": "+1/0", "above_valence_band_eV": 4.65, "below_conduction_band_eV": 1.39, "kind": "electron localised at the defect"}], "formation_energy_with_fermi_level_at_valence_band_top_eV": {"+1": -4.15, "0": 0.5}, "formation_energy_with_fermi_level_in_mid_gap_eV": -1.12, "growth_for_these_energies": {"favours_the_defect": "most", "chemical_potentials_from_elements_at_0_K_eV": {"Nd": -4.6, "Sr": -4.13}, "in_equilibrium_with": ["elemental W", "solid Nd₂WO₆ from the Materials Project", "solid Nd₂W₂O₉ from the Materials Project"]}, "unpaired_electrons_outside_4f_shells": {"+1": 0, "0": 1}, "capture_of_a_carrier": {"charge_before": 0, "captures": "hole", "zero_phonon_line_eV": 4.65, "relaxation_energy_eV": 1.03, "mean_phonon_energy_meV": 79, "huang_rhys_factor": 13.1, "classical_barrier_to_nonradiative_capture_eV": 3.16, "emission_peak_if_radiative_eV": 3.62, "emission_width_at_300_K_eV": 0.7}}, "ground_state": {"method": "r²SCAN", "program": "our DFT code", "energy_above_hull_meV_per_atom": 0, "magnetic_order": "none"}, "notes_on_the_results": {"notes": ["Aligned by the mean electrostatic potential, HSE06's valence-band top lies 0.72 eV below r²SCAN's, and its conduction-band bottom 0.44 eV above r²SCAN's, whose gap is 4.89 eV with the supercell's settings. These values leave out spin–orbit coupling, which narrows the ground state's gap by 0.05 eV. Unless it is said below, a deep level stays put while those edges move, so its depth changes by that edge's shift.", "At the level (+1/0) the electron is localised on a single W (one with 4 O neighbours). Its energy is taken from the orbital that it fills, in the distorted cell with that orbital empty, since r²SCAN would spread it out, and moves with the conduction-band bottom from r²SCAN to HSE06. It isn't known whether the defect can turn negative, since no starting structure put a second electron into the first one's distortion.", "At a charge of +1, it has 8 O at 2.48 Å, where Sr had 8 O at 2.58 to 2.62 Å. At a charge of 0 the defect has the localised electron. 69% of its orbital is on one W, with 20% in all on three O nearby. The W's 4 bonds to O, of 1.78 to 1.81 Å, lengthen by 0.06 Å.", "At a charge of 0 the defect can capture a hole from the valence-band top, which frees 4.65 eV. The atoms then move, by 2.1 amu^½ Å in mass-weighted distance, and give 1.03 eV to phonons, so the emission peaks at 3.62 eV. Of that relaxation, 0.31 eV is the correction for the cell's size, mostly for the ions' polarisation beyond it. The motion and its forces are only those within the cell. By the forces that set off that motion, the phonons' mean energy is 79 meV, and so the Huang–Rhys factor is 13. That makes the band 0.67 eV wide at half its height in the cold, and 0.70 eV at 300 K. The two states' parabolas cross 3.2 eV up, which is the classical barrier to capture without light. Any error in HSE06's gap passes into these energies. Stiff modes rule the phonons' mean energy, so the Huang–Rhys factor is a lower bound. The hole is taken from its band's edge, though by this method it first traps itself in this crystal, by 0.54 eV, which would lower the zero-phonon line by as much. This isn't the light of a transition within Nd's own d or f shells, which wasn't calculated. In our tests in GaN, this method's emission peaks were 0.15 to 0.9 eV too low.", "By this method an electron also traps itself in the perfect crystal, by 0.86 eV, so no more than the rest of its depth binds it to the defect.", "O₂ is taken as no richer than at 1000 K and 1 bar, and all else is at 0 K. With the Fermi level less than 4.15 eV above the valence-band top its energy is below zero, so it would form until it had pushed the Fermi level back."]}, "run_times": {"this_property": ["Our DFT code, r²SCAN single point (12 atoms, 75 k-points): 4 s on 4 vCPUs (AMD EPYC).", "Our DFT code, HSE06 single point with band energies (12 atoms, 32 k-points, bands at 1 k-point): 25 s on 16 vCPUs (AMD EPYC).", "Our DFT code, r²SCAN single point with band energies (12 atoms, 128 k-points, bands at 4 k-points): 10 s on 4 vCPUs (Intel Xeon).", "Our DFT code, r²SCAN DFPT Γ-point phonons, permittivity and Born charges with their ground state (12 atoms, 75 k-points): 3.2 min on 16 vCPUs (AMD EPYC).", "pydefect, finite-size charge corrections, 17 runs: 2 to 3 s each on 4 vCPUs (AMD EPYC), summing to 41 s.", "Its runs, timed or not, include those on the perfect crystal, and any on an element, but not those behind its hull of competing phases."]}}